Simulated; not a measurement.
{"formula": "Tm2Te5O13", "space_group": "P-1", "property": "electric field gradients and quadrupole couplings", "method": {"name": "r²SCAN+rVV10", "program": "our DFT code", "known_error": "In our tests on 74 crystals, 83 quadrupole couplings of various elements lay typically 10% from the measured ones, and within 25% four times in five, though small ones can be far off."}, "notes": ["The gradients are for atoms at rest. Vzz is the tensor's principal value of largest size. A coupling is the size of eQVzz/h, for the isotope's tabulated quadrupole moment Q (Stone, IAEA, INDC(NDS)-0833, 2021). A site's number counts its element's sites in the structure's order.", "Spin–orbit coupling is left out, which can move the gradients at and beside Te. In our tests it moved some heavy elements' by next to nothing, and Bi's in Bi₂Se₃ by over half.", "Any hyperfine field from the 4f moments of Tm is left out.", "The remaining notes are on the crystal's structure and ground state.", "Tm is calculated as trivalent, with its 4f electrons held in the core, so their moment and levels are left out. Its PAW file is pslibrary's, regenerated with an added f projector that was set by agreement with VASP.", "Tm's empty 4f level may really lie below the conduction band, and narrow the gap.", "The gap in r²SCAN+rVV10 is usually too narrow, unless a real 4f level lies inside it.", "The ground state's values with spin–orbit coupling are our DFT code's without it, plus the changes that VASP finds in r²SCAN, since our DFT code can't add it with our PAW files that hold 4f electrons in the core."], "caution": "Some of these results are doubtful; see the notes after them.", "values": {"sites": {"Tm1": {"Vzz_1e21_V_per_m2": null}, "Tm2": {"Vzz_1e21_V_per_m2": null}, "Te1": {"Vzz_1e21_V_per_m2": -50.2, "asymmetry": 0.43}, "Te2": {"Vzz_1e21_V_per_m2": -49.3, "asymmetry": 0.36}, "Te3": {"Vzz_1e21_V_per_m2": -50.0, "asymmetry": 0.12}, "Te4": {"Vzz_1e21_V_per_m2": -48.4, "asymmetry": 0.17}, "Te5": {"Vzz_1e21_V_per_m2": -52.5, "asymmetry": 0.35}, "O1": {"Vzz_1e21_V_per_m2": 10.5, "asymmetry": 0.03, "Vzz_axis": "towards a neighbouring Te", "isotope": "17O", "quadrupole_coupling_size_MHz": 6.5, "highest_NQR_line_MHz": 1.95}, "O2": {"Vzz_1e21_V_per_m2": 10.4, "asymmetry": 0.33, "Vzz_axis": "towards a neighbouring Te", "isotope": "17O", "quadrupole_coupling_size_MHz": 6.44, "highest_NQR_line_MHz": 1.89}, "O3": {"Vzz_1e21_V_per_m2": 13.0, "asymmetry": 0.59, "Vzz_axis": "at 23° to its shortest bond (to Te)", "isotope": "17O", "quadrupole_coupling_size_MHz": 8.02, "highest_NQR_line_MHz": 2.27}, "O4": {"Vzz_1e21_V_per_m2": 8.66, "asymmetry": 0.3, "Vzz_axis": "towards a neighbouring Te", "isotope": "17O", "quadrupole_coupling_size_MHz": 5.36, "highest_NQR_line_MHz": 1.58}, "O5": {"Vzz_1e21_V_per_m2": 9.94, "asymmetry": 0.25, "Vzz_axis": "towards a neighbouring Te", "isotope": "17O", "quadrupole_coupling_size_MHz": 6.15, "highest_NQR_line_MHz": 1.82}, "O6": {"Vzz_1e21_V_per_m2": 9.48, "asymmetry": 0.13, "Vzz_axis": "towards a neighbouring Te", "isotope": "17O", "quadrupole_coupling_size_MHz": 5.87, "highest_NQR_line_MHz": 1.75}, "O7": {"Vzz_1e21_V_per_m2": 11.1, "asymmetry": 0.2, "Vzz_axis": "towards a neighbouring Te", "isotope": "17O", "quadrupole_coupling_size_MHz": 6.84, "highest_NQR_line_MHz": 2.04}, "O8": {"Vzz_1e21_V_per_m2": 11.3, "asymmetry": 0.3, "Vzz_axis": "towards a neighbouring Te", "isotope": "17O", "quadrupole_coupling_size_MHz": 6.97, "highest_NQR_line_MHz": 2.06}, "O9": {"Vzz_1e21_V_per_m2": 10.4, "asymmetry": 0.2, "Vzz_axis": "towards a neighbouring Te", "isotope": "17O", "quadrupole_coupling_size_MHz": 6.42, "highest_NQR_line_MHz": 1.91}, "O10": {"Vzz_1e21_V_per_m2": 9.79, "asymmetry": 0.26, "Vzz_axis": "towards a neighbouring Te", "isotope": "17O", "quadrupole_coupling_size_MHz": 6.06, "highest_NQR_line_MHz": 1.79}, "O11": {"Vzz_1e21_V_per_m2": 10.4, "asymmetry": 0.38, "Vzz_axis": "at 14° to its shortest bond (to Te)", "isotope": "17O", "quadrupole_coupling_size_MHz": 6.45, "highest_NQR_line_MHz": 1.88}, "O12": {"Vzz_1e21_V_per_m2": 10.5, "asymmetry": 0.37, "Vzz_axis": "at 15° to its shortest bond (to Te)", "isotope": "17O", "quadrupole_coupling_size_MHz": 6.5, "highest_NQR_line_MHz": 1.9}, "O13": {"Vzz_1e21_V_per_m2": 11.0, "asymmetry": 0.06, "Vzz_axis": "towards a neighbouring Te", "isotope": "17O", "quadrupole_coupling_size_MHz": 6.79, "highest_NQR_line_MHz": 2.04}}}, "structure": {"cell": {"a": 6.841, "b": 8.54, "c": 10.423, "alpha": 88.52, "beta": 86.6, "gamma": 74.87}, "sites": [["Tm", "2i", 0.0011, 0.2631, 0.2625], ["Tm", "2i", 0.4484, 0.4698, 0.3195], ["Te", "2i", 0.1272, 0.3481, 0.6048], ["Te", "2i", 0.1579, 0.8053, 0.1358], ["Te", "2i", 0.2724, 0.3962, 0.981], ["Te", "2i", 0.2915, 0.8803, 0.4704], ["Te", "2i", 0.4357, 0.9051, 0.8029], ["O", "2i", 0.0421, 0.3511, 0.065], ["O", "2i", 0.0579, 0.82, 0.5354], ["O", "2i", 0.0638, 0.2682, 0.7803], ["O", "2i", 0.0649, 0.0179, 0.1939], ["O", "2i", 0.1261, 0.4915, 0.3962], ["O", "2i", 0.2347, 0.4993, 0.6841], ["O", "2i", 0.3119, 0.7351, 0.7901], ["O", "2i", 0.3288, 0.2259, 0.2783], ["O", "2i", 0.3357, 0.7379, 0.2692], ["O", "2i", 0.337, 0.5132, 0.1156], ["O", "2i", 0.3442, 0.9851, 0.6232], ["O", "2i", 0.4592, 0.1919, 0.0172], ["O", "2i", 0.4675, 0.6715, 0.4984]], "relaxed_in": "r²SCAN+rVV10", "starting_structure": "a measured one from the Crystallography Open Database"}, "ground_state": {"method": "r²SCAN+rVV10", "program": "our DFT code", "energy_above_hull_meV_per_atom": 3, "magnetic_order_without_4f_moments": "none"}, "notes_on_the_results": {"notes": ["In 10²¹ V/m², Vzz comes out as −14.1 (asymmetry 0.85) at Tm1 and −13.3 (asymmetry 0.84) at Tm2. That isn't given as a value, since the 4f electrons are frozen as a round shell, which leaves out their own gradient.", "By Löwdin's projections, O3's p orbital along the axis of Vzz holds 1.44 electrons, and the two across it 1.81 each on average; O7's p orbital along the axis of Vzz holds 1.47 electrons, and the two across it 1.78 each on average; O8's p orbital along the axis of Vzz holds 1.47 electrons, and the two across it 1.78 each on average. These counts move charge from anions to cations, so they compare only between sites with like neighbours, and to about 0.03 electron. In our tests such counts followed large changes of a gradient, but not always those of about 10%.", "Where the asymmetry is near 1, Vzz's sign and axis say little."]}, "run_times": {"this_property": ["Our DFT code, r²SCAN+rVV10 single point with electric field gradients (40 atoms, 72 k-points): 49 s on 16 vCPUs (AMD EPYC).", "Our DFT code, r²SCAN+rVV10 single point (40 atoms, 72 k-points): 59 s on 16 vCPUs (AMD EPYC).", "Together these used 29 vCPU-minutes."]}}